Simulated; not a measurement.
{"series": "Pt(CH3)2(CO)2* → Pt(CH3)(CO)2* + CH3*, on the clean faces of conductors", "what_changes": "the face", "about": "These values are gathered from the members' own records, and the series may have further members that aren't given here. A pair of members is compared in the methods that have both. The methods disagree on it if two put it in opposite orders, each by more than any stated margin, and it's otherwise too close to tell if one is within that margin. Signs are counted likewise. A percentage is null where the mean size is within the margin. Agreement between methods doesn't show that they're right.", "quantities": [{"quantity": "the reaction's energy, in eV", "methods_and_checks": ["Plane-wave PAW DFT. rev-vdW-DF2 made the structures and vibrations, from starts that learned potentials proposed, and r²SCAN+rVV10, optB88-vdW and RPBE are single points on those structures. optB88-vdW is close kin to rev-vdW-DF2, so their agreement shows little, and RPBE has no dispersion, so it binds large fragments too weakly. A star marks what is adsorbed. Each fragment is alone in its cell on a clean face, where a film that grows is crowded and rough. Energies are electronic, with no zero-point energy unless they say so. Against 9 binding energies of H, O and small molecules on Ru, Rh and Ir, derived from measurements, the mean absolute error was 0.33 eV (29% of the mean size) in rev-vdW-DF2, 0.49 (43%) in r²SCAN+rVV10, 0.33 (29%) in optB88-vdW and 0.29 (25%) in RPBE. In rev-vdW-DF2, all of them were too strong. RPBE's error is mostly that of NH₃ and two alkanes, which it binds too weakly or not at all. In rev-vdW-DF2, 7 differences between them of over 0.2 eV (0.61 on average) were 25% off, and 100% had the right sign. So rev-vdW-DF2 missed our pass mark (0.2 eV and 25%, with differences under 50% off and 85% right in sign). Trends between faces are barely tested. No measured case had a halogen, a precursor or a large ligand, or was on Mo or a compound. In all 26 whole reactions that were checked against tabulated enthalpies (of metal halides, carbonyls and RuO₄), all four methods put the way from the gaseous precursor to the film too far uphill, by a mean 1.6 to 1.9 eV a molecule (47% to 57% of the mean size). Their spread doesn't show this error, and how it's shared among the steps is unknown."], "members": [{"member": "Pt(111)", "note": "Pt(CH3)(CO)2* has a ligand that touches its Pt only by another atom than the usual C, which is 2.75 Å away.", "rev-vdW-DF2": -0.27, "r²SCAN+rVV10": -0.44, "optB88-vdW": -0.19, "RPBE": -0.17}, {"member": "PtSi(011)", "rev-vdW-DF2": -1.43, "r²SCAN+rVV10": -1.62, "optB88-vdW": -1.37, "RPBE": -1.56}], "agreement": {"margin": 0.05, "all methods but RPBE": {"on_each_member's_sign": {"agree": 2, "disagree": 0}, "on_each_pair's_order": {"agree": 1, "disagree": 0}}, "all methods": {"on_each_member's_sign": {"agree": 2, "disagree": 0}, "on_each_pair's_order": {"agree": 1, "disagree": 0}}, "r²SCAN+rVV10 against rev-vdW-DF2": {"on_each_member's_sign": {"agree": 2, "disagree": 0}, "on_each_pair's_order": {"agree": 1, "disagree": 0}, "mean_difference": -0.18, "mean_absolute_difference_as_percent_of_the_mean_size": 21.2, "mean_absolute_difference_in_changes_between_members_as_percent_of_their_mean_size": 1.7}, "optB88-vdW against rev-vdW-DF2": {"on_each_member's_sign": {"agree": 2, "disagree": 0}, "on_each_pair's_order": {"agree": 1, "disagree": 0}, "mean_difference": 0.07, "mean_absolute_difference_as_percent_of_the_mean_size": 8.2, "mean_absolute_difference_in_changes_between_members_as_percent_of_their_mean_size": 1.7}, "RPBE against rev-vdW-DF2": {"on_each_member's_sign": {"agree": 2, "disagree": 0}, "on_each_pair's_order": {"agree": 1, "disagree": 0}, "mean_difference": -0.015, "mean_absolute_difference_as_percent_of_the_mean_size": 13.5, "mean_absolute_difference_in_changes_between_members_as_percent_of_their_mean_size": 19.8}}}, {"quantity": "the barrier, as the rise from the reactants to the highest of them, the top and the products, in eV", "methods_and_checks": ["Plane-wave PAW DFT. rev-vdW-DF2 made the structures and vibrations, from starts that learned potentials proposed, and r²SCAN+rVV10, optB88-vdW and RPBE are single points on those structures. optB88-vdW is close kin to rev-vdW-DF2, so their agreement shows little, and RPBE has no dispersion, so it binds large fragments too weakly. A star marks what is adsorbed. Each fragment is alone in its cell on a clean face, where a film that grows is crowded and rough. Energies are electronic, with no zero-point energy unless they say so. Against 15 barriers of small molecules on Ru, Rh, Ir and NiAl, derived from measurements (three are those of functionals that match molecular beams, one of them RPBE), the mean absolute error was 0.41 eV (46% of the mean size) in rev-vdW-DF2, 0.50 (55%) in r²SCAN+rVV10, 0.35 (39%) in optB88-vdW and 0.16 (18%) in RPBE. On average rev-vdW-DF2 put the 7 from the gas 0.56 eV (77%) too low, the 5 splittings on the surface 0.29 eV (31%) too low and the 3 recombinations 0.28 eV (22%) too high. In rev-vdW-DF2, 29 differences between them of over 0.2 eV (0.87 on average) were 58% off, and 86% had the right sign. So rev-vdW-DF2 missed our pass mark (0.2 eV and 25%, with differences under 50% off and 85% right in sign). RPBE met it. Trends between faces are barely tested. No measured case had a halogen, a precursor or a large ligand, or was on Mo or a silicide. In all 26 whole reactions that were checked against tabulated enthalpies (of metal halides, carbonyls and RuO₄), all four methods put the way from the gaseous precursor to the film too far uphill, by a mean 1.6 to 1.9 eV a molecule (47% to 57% of the mean size). Their spread doesn't show this error, and how it's shared among the steps is unknown."], "members": [{"member": "Pt(111)", "note": "Pt(CH3)(CO)2* has a ligand that touches its Pt only by another atom than the usual C, which is 2.75 Å away.", "rev-vdW-DF2": 0.73, "r²SCAN+rVV10": 0.62, "optB88-vdW": 0.81, "RPBE": 0.99}, {"member": "PtSi(011)", "note": "On PET-MAD the molecule broke as it landed in 23 of 112 tries, so it probably also has a faster way to split than this one.", "rev-vdW-DF2": 0.29, "r²SCAN+rVV10": 0.26, "optB88-vdW": 0.35, "RPBE": 0.44}], "agreement": {"margin": 0.05, "all methods but RPBE": {"on_each_member's_sign": {"agree": 2, "disagree": 0}, "on_each_pair's_order": {"agree": 1, "disagree": 0}}, "all methods": {"on_each_member's_sign": {"agree": 2, "disagree": 0}, "on_each_pair's_order": {"agree": 1, "disagree": 0}}, "r²SCAN+rVV10 against rev-vdW-DF2": {"on_each_member's_sign": {"agree": 2, "disagree": 0}, "on_each_pair's_order": {"agree": 1, "disagree": 0}, "mean_difference": -0.07, "mean_absolute_difference_as_percent_of_the_mean_size": 13.7, "mean_absolute_difference_in_changes_between_members_as_percent_of_their_mean_size": 18.2}, "optB88-vdW against rev-vdW-DF2": {"on_each_member's_sign": {"agree": 2, "disagree": 0}, "on_each_pair's_order": {"agree": 1, "disagree": 0}, "mean_difference": 0.07, "mean_absolute_difference_as_percent_of_the_mean_size": 13.7, "mean_absolute_difference_in_changes_between_members_as_percent_of_their_mean_size": 4.5}, "RPBE against rev-vdW-DF2": {"on_each_member's_sign": {"agree": 2, "disagree": 0}, "on_each_pair's_order": {"agree": 1, "disagree": 0}, "mean_difference": 0.205, "mean_absolute_difference_as_percent_of_the_mean_size": 40.2, "mean_absolute_difference_in_changes_between_members_as_percent_of_their_mean_size": 25.0}}}]}